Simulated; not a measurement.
{"material": "5 layers of MoS₂, stacked as AbA BaB AcA CbC BcB", "series": ["5 layers of MoS₂: the stacking changes"], "method": "Plane-wave PAW DFT in VASP, with static nuclei and a dipole correction, for a free-standing stack. It's relaxed in r²SCAN+rVV10 at 380 eV and 12×12 k-points, and again in each of rev-vdW-DF2, optB86b-vdW and LDA, on that method's own lattice. The lattice is the lone layer's. HSE06-D3(BJ) gives single points on the r²SCAN+rVV10 structures, at 350 eV and 6×6 k-points. Levels are generalised Kohn–Sham ones, on the mesh and the lines of symmetry, or for HSE06 on its mesh and at the main method's edges and valleys. Spin–orbit coupling is left out unless it's named, and starts with spin were tried in r²SCAN+rVV10. Each layer's type of structure is assumed, and it may never have been made in that form. The stacking is chosen, and keeps its threefold symmetry. It needn't be the lowest. The FFT grids are set by hand, so that compared runs share them, and VASP warns wherever one is under its accurate size.", "definitions": "A stacking's letters are its planes' sites from the bottom, with capitals for the anions and a space between layers. Two layers are parallel if the sites run the same way from the first plane of each to its second. The binding energy is against the layers alone on the same lattice, per area of one interface, and a spacing is between the facing planes of atoms. The potential's step is the electrostatic potential in the vacuum above less that below, and so is positive where the dipole points up. An electron's vacuum level is that much higher below than above. The polarisation is the dipole per area, which is ε₀ times the step. The moved electrons are those that cross the middle of a gap as the layers are put together.", "known_errors": ["Against measurements, r²SCAN+rVV10's mean absolute error, as a share of their mean, is 16% for the steps of BN's and four dichalcogenides' parallel stacks of 2 to 6 layers (chiefly Wang et al., arXiv:2108.07659, and Cao et al., arXiv:2407.20303; 14 values, mostly too low; 18% in changes between like cases, with 13 of 16 the right way; mark met); 0.3% for hexagonal layers' lattice constants, against their bulk crystals' (11 values, mostly too high; 2.2% in changes between like cases, with 53 of 53 the right way; mark met); 1.6% for the distances between layers' middles, against their bulk crystals' (13 values, mostly too high; 3.4% in changes between like cases, with 67 of 67 the right way; mark met). The marks are our own, and were set beforehand.", "r²SCAN+rVV10's steps are 10% off measured ones in bilayers and 20% in thicker stacks, for BN and dichalcogenides. It puts MoS₂'s above those of WS₂, MoSe₂ and WSe₂, where the one study of all four puts it lowest.", "The LDA has no long-range dispersion. Its binding energies in an early sample of bilayers differ from r²SCAN+rVV10's by 34% (144 cases, mostly below, and 50% at worst).", "Band edges and gaps weren't checked against measurements. These methods' gaps, HSE06's included, are usually under a free layer's quasiparticle gap."], "layers": [{"layer": "MoS₂", "structure": "trigonal prismatic (H)", "r²SCAN+rVV10": {"own_lattice_constant_A": 3.171, "strain_percent": 0.0, "size_of_its_own_step_V": 0.0}}], "each_layer_against_the_one_below": ["antiparallel", "parallel", "parallel", "antiparallel"], "lattice_constant_A": {"r²SCAN+rVV10": 3.171, "rev-vdW-DF2": 3.163, "optB86b-vdW": 3.161, "LDA": 3.12}, "binding_energy_meV_per_A2": {"r²SCAN+rVV10": 22.25, "LDA": 12.73}, "spacings_from_the_bottom_A": {"r²SCAN+rVV10": [3.118, 3.09, 3.09, 3.116], "rev-vdW-DF2": [3.042, 3.016, 3.015, 3.041], "optB86b-vdW": [3.06, 3.038, 3.037, 3.059], "LDA": [2.927, 2.896, 2.895, 2.925]}, "potential's_step_mV": {"r²SCAN+rVV10": -113.5, "rev-vdW-DF2": -126.6, "optB86b-vdW": -118.4, "LDA": -166.1, "HSE06-D3(BJ)": -103.9}, "methods_agree_on_its_sign": "yes", "polarisation_pC_per_m": {"r²SCAN+rVV10": -1.005, "rev-vdW-DF2": -1.121, "optB86b-vdW": -1.048, "LDA": -1.471, "HSE06-D3(BJ)": -0.92}, "rise_of_the_mean_potential_at_the_atoms_from_each_layer_to_the_next_mV": {"r²SCAN+rVV10": [7.7, -55.3, -57.1, -8.7], "rev-vdW-DF2": [9.0, -61.7, -63.5, -10.3], "rev-vdW-DF2 with spin–orbit coupling": [9.0, -61.6, -63.5, -10.3], "optB86b-vdW": [7.9, -57.8, -59.3, -9.1], "LDA": [13.7, -80.8, -83.5, -15.5], "HSE06": [6.7, -50.7, -52.3, -7.6]}, "electrons_moved_up_across_each_gap_1e12_per_cm2": {"r²SCAN+rVV10": [-0.1, 1.77, 1.78, 0.05]}, "gap_eV": {"r²SCAN+rVV10": 1.062, "rev-vdW-DF2": 0.906, "rev-vdW-DF2 with spin–orbit coupling": 0.888, "optB86b-vdW": 0.945, "LDA": 0.755, "HSE06": 1.476}, "valence_and_conduction_edges_against_the_vacuum_above_eV": {"r²SCAN+rVV10": [-5.562, -4.5], "rev-vdW-DF2": [-5.578, -4.672], "rev-vdW-DF2 with spin–orbit coupling": [-5.575, -4.687], "optB86b-vdW": [-5.55, -4.605], "LDA": [-5.482, -4.726], "HSE06": [-5.798, -4.322]}, "their_places": {"r²SCAN+rVV10": ["Γ, with 1%, 12%, 35%, 41% and 11% on the layers from the bottom", "K, with 0%, 100%, 0%, 0% and 0% on the layers from the bottom"], "rev-vdW-DF2 with spin–orbit coupling": ["Γ, with 1%, 10%, 34%, 43% and 11% on the layers from the bottom", "0.53 of the way from Γ to K, with 19%, 46%, 25%, 8% and 2% on the layers from the bottom"], "HSE06": ["Γ, with 2%, 13%, 36%, 39% and 10% on the layers from the bottom", "K, with 0%, 100%, 0%, 0% and 0% on the layers from the bottom"]}, "r²SCAN+rVV10_structure": {"cell_A": [[2.7463, -1.5856, 0.0], [2.7463, 1.5856, 0.0], [0.0, 0.0, 43.0]], "fractional_positions": {"S": "0.0000 0.0000 0.1744; 0.0000 0.0000 0.2469; 0.3333 0.3333 0.3194; 0.3333 0.3333 0.3919; 0.0000 0.0000 0.4638; 0.0000 0.0000 0.5363; 0.6667 0.6667 0.6081; 0.6667 0.6667 0.6806; 0.3333 0.3333 0.7531; 0.3333 0.3333 0.8256", "Mo": "0.3333 0.3333 0.2106; 0.0000 0.0000 0.3557; 0.6667 0.6667 0.5000; 0.3333 0.3333 0.6443; 0.6667 0.6667 0.7893"}}, "run_times": ["r²SCAN+rVV10 relaxation in VASP, 3 runs (3 atoms): 91 to 119 s each on 8 vCPUs (AMD EPYC).", "r²SCAN+rVV10 relaxation in VASP (15 atoms): 2,261 s on 16 vCPUs (AMD EPYC).", "r²SCAN+rVV10 single point and bands in VASP (15 atoms): 275 s on 32 vCPUs (Intel Xeon).", "rev-vdW-DF2 relaxation in VASP, 3 runs (3 to 15 atoms): 71 to 599 s each on 8 vCPUs (AMD EPYC, Intel Xeon).", "rev-vdW-DF2 single point and bands in VASP (15 atoms): 372 s on 16 vCPUs (AMD EPYC).", "rev-vdW-DF2 single point and bands with spin–orbit coupling in VASP (15 atoms): 810 s on 32 vCPUs (AMD EPYC).", "optB86b-vdW relaxation in VASP, 3 runs (3 to 15 atoms): 59 to 506 s each on 8 vCPUs (AMD EPYC, Intel Xeon).", "optB86b-vdW single point and bands in VASP (15 atoms): 215 s on 16 vCPUs (Intel Xeon).", "LDA relaxation in VASP, 3 runs (3 to 15 atoms): 29 to 716 s each on 8 vCPUs (AMD EPYC, Intel Xeon).", "LDA single point and bands in VASP (15 atoms): 138 s on 16 vCPUs (Intel Xeon).", "r²SCAN+rVV10 single points with spin in VASP (15 atoms): 955 s on 16 vCPUs (AMD EPYC).", "r²SCAN+rVV10 single points of the layers, together and alone, in VASP (15 atoms): 1,507 s on 16 vCPUs (AMD EPYC).", "HSE06-D3(BJ) single point in VASP (15 atoms): 1,321 s on 32 vCPUs (AMD EPYC)."]}